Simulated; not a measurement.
{"formula": "Ba2GaSn3", "space_group": "Cm", "property": "surface energy and work function", "of": {"face": "(2 0 -1)", "terminations": ["Sn, with Ba at 0.46 Å beneath it as cut", "Ga, with Ba at 0.22 Å beneath it as cut"]}, "method": {"name": "r²SCAN on a slab", "program": "dft", "known_error": "In our r²SCAN tests, work functions were 0.2 eV too low on average and up to 0.7 (37 faces of 16 crystals), and five elements' mean surface energies within 21% of measurement; compounds' are untested."}, "notes": ["The surface stress is rough: in our test on one face of a metal, it went from 0.8 to 1.9 N/m with the mesh and the thickness.", "The cut breaks 12.7 Ba–Sn (3.54 to 4.12 Å) and 3.2 Ga–Sn (2.75 Å) bonds per nm², for the two new faces together.", "The slab's two sides differ, so its energy and stress are their means, and any pair of numbers is in the order of the terminations.", "The slab is bare and stoichiometric. A learned potential (PET-OMat) chose its cut and starting positions, from which r²SCAN relaxed it, with its middle held. A reconstruction may have been missed, and no other thickness was tried.", "The values leave out spin–orbit coupling."], "structure": {"cell": {"a": 13.53, "b": 4.649, "c": 8.065, "beta": 126.5}, "sites": [["Ba", "2a", 0, 0, 0], ["Ba", "2a", 0.4919, 0, 0.4991], ["Ga", "2a", 0.192, 0, 0.8651], ["Sn", "2a", 0.2842, 0, 0.6391], ["Sn", "2a", 0.7014, 0, 0.3718], ["Sn", "2a", 0.776, 0, 0.0972]], "relaxed_in": "r²SCAN", "starting_structure": "a calculated one from the Alexandria database", "slab": {"atoms": 12, "thickness_A": 12.9, "surface_cell": {"a": 4.65, "b": 7.16, "gamma": 71.1}}}, "values": {"mean_surface_energy_J_per_m2": 0.49, "work_function_eV": [3.65, 3.32], "mean_tensile_surface_stress_averaged_over_directions_N_per_m": 0.7, "outer_atoms_move_out_from_slab_middle_A": [{"Sn": 0.39}, {"Ga": 0.07}]}, "ground_state": {"method": "r²SCAN", "program": "dft", "energy_above_hull_meV_per_atom": 18, "magnetic_order": "none"}, "notes_on_the_results": {"notes": ["Another cut of this face gives 0.45 J/m², as the mean of its two sides."]}, "run_times": {"this_property": ["The learned potential PET-OMat, first guess at the structure, which DFT may not use (6 atoms): 7 s on 4 vCPUs (AMD EPYC).", "The learned potential PET-OMat, screening and relaxations of candidate slabs, 4 runs (at most 112 atoms): from 34 s (1 face) to 2.6 min (14 faces) on 16 vCPUs (AMD EPYC), summing to 5.2 min.", "r²SCAN relaxation in a fixed cell, 6 runs (cell with vacuum): from 30 s (12 atoms, 64 k-points, 5 steps) to 2.6 min (36 atoms, 20 k-points, 6 steps) on 16 vCPUs (Intel Xeon), summing to 6.0 min.", "r²SCAN single point, 10 runs: from 21 s (12 atoms, 144 k-points, cell with vacuum) to 95 s (36 atoms, 42 k-points, cell with vacuum) on 16 vCPUs (Intel Xeon), summing to 9.7 min.", "Together these used 5.6 vCPU-hours.", "These runs were for 6 cuts of its faces together."]}}